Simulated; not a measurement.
{"formula": "Ag2PdCl6", "space_group": "Pnnm", "property": "band gap", "method": {"name": "HSE06, without phonons or spin–orbit coupling, but for the values that name the coupling", "program": "dft", "known_error": "We have no test on such crystals, and in our tests on nine compounds of Pd, Pt or Ir without moments, none an oxide, fluoride or chloride, HSE06 missed the measured gap by 0.3 eV on average, either way."}, "notes": ["HSE06's band edges were sought on its k-mesh, at points where the ground state's bands lie at or near their edges, and where its own levels pointed to a narrower gap. So a place that symmetry doesn't fix is usually taken from those bands, and is only rough.", "Coordinates of k are in the reciprocal axes of the conventional cell."], "structure": {"cell": {"a": 6.094, "b": 6.604, "c": 10.859}, "sites": [["Ag", "4e", 0, 0, 0.1851], ["Pd", "2c", 0, 0.5, 0], ["Cl", "4g", 0.2137, 0.2062, 0], ["Cl", "8h", 0.224, 0.6464, 0.1538]], "relaxed_in": "r²SCAN", "starting_structure": "a calculated one from the Open Quantum Materials Database"}, "values": {"band_gap_eV": 1.39, "gap_type": "indirect", "valence_top_at": "near k = (0, 0.33, 0)", "conduction_bottom_at": "zone-boundary point k = (0.5, 0, 0.5)", "least_direct_gap_eV": 1.43, "least_direct_gap_at": "near k = (0.38, 0.07, 0.33)", "band_gap_with_spin_orbit_eV": 1.38}, "ground_state": {"method": "r²SCAN", "program": "dft", "energy_above_hull_meV_per_atom": 0, "band_gap_eV": 0.65, "magnetic_order": "none"}, "notes_on_the_results": {"notes": ["The gap with spin–orbit coupling is HSE06's, less the 0.01 eV that the coupling takes from the gap in r²SCAN on this structure."]}, "run_times": {"this_property": ["HSE06 single point with band energies (18 atoms, 54 k-points, bands at 13 k-points): 34 s on 32 vCPUs (Intel Xeon).", "r²SCAN+SOC single point with band energies (18 atoms, 36 k-points, with a search for the band edges over many further k-points): 26 s on 16 vCPUs (Intel Xeon).", "Together these used 25 vCPU-minutes.", "Of these, the runs added for a study of the band edges with spin–orbit coupling (methods run: r²SCAN+SOC) used 6.9 vCPU-minutes.", "A calculation may also rest on runs that weren't added for it."]}}